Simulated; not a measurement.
{"formula": "SrAl3Ge3", "space_group": "R-3", "property": "electric field gradients and quadrupole couplings", "method": {"name": "r²SCAN", "program": "dft", "known_error": "In our tests on 74 crystals, 83 quadrupole couplings of various elements lay typically 10% from the measured ones, and within 25% four times in five, though small ones can be far off."}, "notes": ["The gradients are for atoms at rest. Vzz is the tensor's principal value of largest size. A coupling is the size of eQVzz/h, for the isotope's tabulated quadrupole moment Q (Stone, IAEA, INDC(NDS)-0833, 2021)."], "caution": "Some of these results are doubtful; see the notes after them.", "values": {"sites": {"Sr": {"Vzz_1e21_V_per_m2": -1.79, "asymmetry": 0.0, "isotope": "87Sr", "quadrupole_coupling_size_MHz": 13.2, "highest_NQR_line_MHz": 2.2}, "Al": {"Vzz_1e21_V_per_m2": 0.25, "asymmetry": 0.47, "Vzz_axis": "at 62° to its shortest bond (to Ge)", "isotope": "27Al", "quadrupole_coupling_size_MHz": 0.886, "highest_NQR_line_MHz": 0.256}, "Ge": {"Vzz_1e21_V_per_m2": 4.34, "asymmetry": 0.79, "isotope": "73Ge", "quadrupole_coupling_size_MHz": 20.6, "highest_NQR_line_MHz": 3.24}}}, "structure": {"cell": {"a": 7.154, "c": 23.106}, "sites": [["Sr", "6c", 0, 0, 0.1661], ["Al", "18f", 0.0007, 0.3358, 0.6294], ["Ge", "18f", 0.0014, 0.3286, 0.4094]], "relaxed_in": "r²SCAN", "starting_structure": "a calculated one from the Alexandria database"}, "ground_state": {"method": "r²SCAN", "program": "dft", "energy_above_hull_meV_per_atom": 81, "magnetic_order": "none"}, "notes_on_the_results": {"notes": ["By Löwdin's projections, Al's p orbital along the axis of Vzz holds 0.62 electrons, and the two across it 0.63 each on average. These counts move charge from anions to cations, so they compare only between sites with like neighbours, and to about 0.03 electron. In our tests an imbalance of under 0.2 electron followed the gradient poorly.", "At Sr and Ge, a coarser mesh of k-points may change the gradient by up to a quarter, or by 0.04 × 10²¹ V/m² where it is small."]}, "run_times": {"this_property": ["r²SCAN single point with electric field gradients, 2 runs (14 atoms): 9 s (245 k-points) and 20 s (648 k-points) on 16 vCPUs (Intel Xeon).", "r²SCAN single point (14 atoms, 320 k-points): 26 s on 16 vCPUs (Intel Xeon).", "Together these used 15 vCPU-minutes."]}}